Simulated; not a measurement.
{"material": "amorphous SiO₂/largely crystalline HfO₂ with an oxide layer of 75% W and 25% Ce", "family": "dipole layers between amorphous silica and largely crystalline hafnia", "design": {"dopant": "W", "codopant": "Ce", "share": 25}, "added_cations_1e14_per_cm2": {"Ce": 1.81, "W": 5.44}, "method": "Learned potentials made this structure. NEP89 quenched the two films, and PET-MAD relaxed them, and then, with every mass set to 25 u, melted the middle of the stack at 5000 K, held it at 3200 K for 4.5 ps, cooled it to 1400 K in 9 ps and then to 100 K, and relaxed it. r²SCAN at 500 eV (PAW, Γ point, dipole correction) then relaxed it for up to 12 steps, towards 0.12 eV/Å. Atoms tagged 0 stayed where the potentials put them, and those tagged 2 moved as one body. The undoped stacks' and crystalline oxides' values were calculated beforehand in the DFT code, with the same PAW files. A threshold shift is the vacuum step of a blank, which is the same stack with a layer of HfO₂, less this stack's.", "check_against_measurements": "This method missed its check: for six elements, differences between mean shifts were 0.32 V off, where 0.25 was allowed and predicting no change gives 0.44. That supports a large change's direction, and not its size. The other quantities are unchecked. No measured shift was compared for Ce. No measured shift was compared for W.", "limits": "There is no silicon channel, gate metal or fixed charge, and the layer was put at the interface by hand. The potentials have no explicit long-range electrostatics. PET-MAD's energies favour large dipoles more than r²SCAN's do, so it probably exaggerates differences between layers. The slab's free faces can set its gap. The melt's height is fixed by an assumed volume for each oxide, which the added thickness mostly repeats.", "note": "This is one small glass. Its step scatters from glass to glass by 0.6 to 1.2 V, depending on the layer, so only the mean of many is a prediction. A state's shares are as the DFT code divides it among the atoms, and another division would give other shares.", "zero_of_the_shifts": "The blank only adds HfO₂ to HfO₂, which should shift nothing, yet its vacuum step lies 0.26 ± 0.05 V from that of the stack with no layer, for an unknown cause. So the zero of these shifts is unsure by about that much, and those from the blank were mostly more negative than the measured ones.", "threshold_shift_of_all_cells_V": {"mean": -0.38, "standard_error": 0.066, "cells": 123, "mean_from_the_stack_with_no_layer": -0.108}, "r2SCAN": {"vacuum_step_hafnia_less_silica_eV": -0.292, "slab_gap_eV": 0.691, "highest_filled_state_shares": {"O": 0.95, "Si": 0.0, "Hf": 0.05, "W": 0.0, "Ce": 0.0}, "lowest_empty_state_shares": {"O": 0.04, "Si": 0.0, "Hf": 0.0, "W": 0.0, "Ce": 0.96}, "threshold_shift_V": -1.003, "largest_force_left_eV_per_angstrom": 0.063, "dopants": {"Ce": {"effective_coordination_number": 6.0, "oxygen_bond_angstrom": 2.281, "share_of_its_oxygens_on_Si": 0.25, "share_of_its_oxygens_on_Hf": 0.5}, "W": {"effective_coordination_number": 4.59, "oxygen_bond_angstrom": 1.837, "share_of_its_oxygens_on_Si": 0.15, "share_of_its_oxygens_on_Hf": 0.58}}, "Si_O_Si_bridges": 44, "oxygens_on_one_Si": 8, "O_O_bonds": 0}, "structure_from_the_learned_potentials": {"cell_angstrom": [10.5, 10.5, 30.0], "elements": "O O Si O O O O Si O O O Si O O O Si O Si Si O O O O O O O Si O Si Si O O O Si O O Si O Si O Si O O O O Si O O Si O Si O O O O Si O O Si O O Si Si O O Si Si O Si Si O O O O Hf O O O O O O O O O Hf Hf O Hf Hf O O Hf O Hf O O O Hf O Hf Hf O O O O O O Hf Hf O O O Hf Hf O O Hf O Hf O O Hf O O O Hf O O O O Hf Hf O Hf O O O Hf O O O O Hf Hf W W O O O O O W O O O O O O O O O O Ce O W W O W O O Ce O O O", "tags": "100010011000011001001011001001101010111110011001111100111000010011110011221211122212221211122112112121212221221112121211222212211112221121112121111111111111111111111111111111", "positions_angstrom": [[6.422, 9.142, 9.81], [10.329, 9.98, 5.389], [3.38, 1.358, 6.092], [6.757, 5.049, 8.286], [0.711, 9.177, 9.872], [6.169, 8.656, 5.589], [4.841, 9.188, 7.772], [3.581, 9.822, 11.834], [3.669, 5.947, 12.957], [3.032, 5.545, 5.164], [8.821, 7.913, 5.465], [7.364, 7.682, 6.133], [7.902, 3.769, 6.317], [7.971, 7.261, 10.286], [3.328, 2.066, 10.353], [0.332, 0.782, 6.208], [10.494, 8.426, 7.498], [4.263, 2.072, 9.041], [10.331, 9.633, 8.587], [9.469, 2.91, 8.314], [9.188, 4.341, 10.563], [4.723, 3.605, 8.914], [1.82, 7.507, 11.746], [5.402, 0.93, 9.241], [10.488, 4.592, 6.609], [1.016, 7.548, 5.199], [10.214, 3.514, 9.644], [3.54, 8.05, 5.827], [9.413, 3.357, 6.753], [2.782, 7.302, 13.039], [8.104, 2.93, 12.658], [0.295, 0.471, 7.811], [0.325, 2.359, 10.638], [10.304, 8.426, 5.867], [3.921, 8.58, 12.92], [1.853, 0.997, 5.772], [0.935, 8.882, 11.442], [5.623, 5.914, 10.407], [3.585, 2.087, 11.943], [6.947, 2.528, 15.022], [0.587, 2.266, 12.251], [9.912, 2.078, 5.886], [6.963, 6.157, 5.829], [6.73, 3.549, 10.518], [0.863, 4.541, 9.086], [3.625, 4.202, 5.93], [1.872, 6.428, 7.33], [1.994, 10.034, 11.932], [7.721, 8.439, 9.197], [3.953, 9.456, 10.307], [5.904, 4.533, 9.544], [6.029, 5.248, 17.261], [3.558, 1.579, 7.699], [3.666, 2.724, 5.241], [4.397, 3.395, 12.47], [5.115, 9.831, 9.228], [4.336, 0.673, 12.325], [4.324, 0.111, 5.626], [2.386, 6.914, 5.846], [5.187, 4.408, 6.298], [7.48, 7.823, 7.732], [6.826, 6.648, 11.278], [4.714, 9.126, 6.17], [2.556, 3.998, 7.154], [10.166, 8.93, 12.4], [7.921, 4.023, 11.529], [4.11, 4.527, 13.586], [1.084, 4.645, 19.231], [6.7, 4.818, 6.675], [1.29, 4.928, 7.566], [7.493, 5.474, 12.171], [8.807, 9.632, 9.106], [6.298, 5.728, 24.771], [1.048, 8.482, 23.011], [2.857, 3.35, 19.559], [1.04, 5.754, 22.819], [9.249, 2.087, 17.902], [6.045, 8.583, 17.346], [9.582, 7.732, 14.963], [4.552, 8.484, 22.999], [4.55, 0.509, 22.814], [6.298, 0.478, 24.767], [4.687, 2.336, 19.539], [2.795, 5.73, 24.765], [9.8, 9.602, 23.308], [8.046, 1.765, 24.404], [2.822, 4.584, 21.214], [8.047, 7.014, 24.401], [0.983, 0.667, 20.655], [2.666, 1.896, 20.938], [10.018, 2.008, 20.807], [4.548, 1.767, 24.398], [4.546, 3.233, 23.009], [4.319, 0.586, 20.727], [6.828, 3.0, 17.422], [9.798, 8.167, 24.836], [5.369, 4.699, 14.587], [9.739, 8.737, 19.351], [6.296, 8.169, 24.823], [4.42, 6.164, 20.759], [4.548, 7.019, 24.393], [6.279, 7.124, 20.963], [6.296, 2.919, 24.832], [8.231, 4.748, 15.474], [1.044, 3.23, 23.008], [9.795, 5.725, 24.771], [8.054, 8.479, 23.011], [9.735, 9.877, 14.127], [9.793, 4.349, 23.301], [9.794, 2.917, 24.829], [2.69, 7.124, 20.733], [9.787, 4.672, 21.197], [8.086, 6.016, 20.679], [2.794, 4.35, 23.301], [10.037, 9.683, 21.067], [2.801, 8.169, 24.822], [4.866, 6.925, 17.14], [9.801, 0.477, 24.78], [9.933, 3.426, 19.536], [8.005, 7.594, 19.254], [2.795, 2.918, 24.828], [2.801, 9.602, 23.297], [8.053, 0.503, 22.823], [4.549, 5.754, 22.816], [4.717, 7.358, 19.052], [1.046, 1.766, 24.4], [2.802, 0.478, 24.765], [6.308, 4.592, 21.073], [2.874, 3.98, 14.517], [6.005, 9.881, 21.04], [6.097, 3.818, 19.202], [6.298, 4.35, 23.303], [8.044, 3.226, 23.008], [1.045, 7.016, 24.4], [8.144, 4.56, 19.242], [0.729, 3.101, 15.973], [8.045, 5.753, 22.819], [1.149, 5.957, 20.796], [4.341, 4.844, 19.203], [2.766, 9.919, 21.125], [1.043, 0.507, 22.819], [0.847, 9.512, 15.422], [6.304, 9.602, 23.297], [6.272, 8.608, 19.503], [4.602, 10.053, 16.973], [2.128, 4.41, 16.135], [4.618, 10.129, 18.829], [1.959, 7.368, 14.411], [3.27, 5.831, 16.429], [9.456, 0.834, 15.546], [0.766, 5.742, 16.077], [7.643, 1.226, 18.112], [0.15, 3.594, 13.07], [6.298, 0.613, 17.003], [2.146, 2.098, 12.615], [0.19, 7.89, 17.537], [3.285, 0.727, 16.725], [0.622, 10.185, 18.745], [7.671, 9.347, 14.097], [8.158, 10.066, 18.684], [2.921, 3.431, 17.38], [7.127, 1.868, 19.651], [9.265, 2.822, 14.47], [10.039, 7.072, 20.45], [0.592, 7.633, 15.808], [6.657, 4.08, 15.824], [3.593, 8.567, 16.675], [6.038, 8.646, 13.985], [6.27, 7.797, 12.297], [5.149, 9.888, 14.944], [0.882, 1.006, 17.037], [1.22, 2.138, 18.866], [10.256, 1.075, 13.041], [5.864, 7.296, 15.057]]}, "structure_after_r2SCAN": {"cell_angstrom": [10.5, 10.5, 30.0], "elements": "O O Si O O O O Si O O O Si O O O Si O Si Si O O O O O O O Si O Si Si O O O Si O O Si O Si O Si O O O O Si O O Si O Si O O O O Si O O Si O O Si Si O O Si Si O Si Si O O O O Hf O O O O O O O O O Hf Hf O Hf Hf O O Hf O Hf O O O Hf O Hf Hf O O O O O O Hf Hf O O O Hf Hf O O Hf O Hf O O Hf O O O Hf O O O O Hf Hf O Hf O O O Hf O O O O Hf Hf W W O O O O O W O O O O O O O O O O Ce O W W O W O O Ce O O O", "tags": "100010011000011001001011001001101010111110011001111100111000010011110011221211122212221211122112112121212221221112121211222212211112221121112121111111111111111111111111111111", "positions_angstrom": [[6.421, 9.152, 9.803], [10.329, 9.98, 5.389], [3.38, 1.358, 6.092], [6.757, 5.049, 8.286], [0.725, 9.181, 9.845], [6.169, 8.656, 5.589], [4.841, 9.188, 7.772], [3.536, 9.79, 11.815], [3.607, 5.917, 12.874], [3.032, 5.545, 5.164], [8.821, 7.913, 5.465], [7.364, 7.682, 6.133], [7.902, 3.769, 6.317], [7.96, 7.256, 10.275], [3.292, 2.052, 10.33], [0.332, 0.782, 6.208], [10.494, 8.426, 7.498], [4.256, 2.074, 9.043], [10.331, 9.633, 8.587], [9.469, 2.91, 8.314], [9.182, 4.358, 10.539], [4.723, 3.605, 8.914], [1.775, 7.472, 11.667], [5.389, 0.929, 9.251], [10.488, 4.592, 6.609], [1.016, 7.548, 5.199], [10.212, 3.52, 9.638], [3.54, 8.05, 5.827], [9.413, 3.357, 6.753], [2.713, 7.263, 12.978], [8.085, 2.925, 12.605], [0.295, 0.471, 7.811], [0.309, 2.354, 10.615], [10.304, 8.426, 5.867], [3.859, 8.534, 12.877], [1.853, 0.997, 5.772], [0.905, 8.854, 11.41], [5.605, 5.92, 10.391], [3.537, 2.055, 11.923], [6.918, 2.584, 14.963], [0.544, 2.254, 12.232], [9.912, 2.078, 5.886], [6.963, 6.157, 5.829], [6.722, 3.551, 10.493], [0.866, 4.542, 9.082], [3.625, 4.202, 5.93], [1.872, 6.428, 7.33], [1.953, 10.001, 11.925], [7.717, 8.441, 9.197], [3.934, 9.44, 10.29], [5.893, 4.541, 9.538], [5.883, 5.311, 17.165], [3.558, 1.579, 7.699], [3.666, 2.724, 5.241], [4.352, 3.365, 12.43], [5.105, 9.828, 9.231], [4.29, 0.644, 12.298], [4.324, 0.111, 5.626], [2.386, 6.914, 5.846], [5.187, 4.408, 6.298], [7.48, 7.823, 7.732], [6.806, 6.653, 11.265], [4.714, 9.126, 6.17], [2.556, 3.998, 7.154], [10.114, 8.913, 12.335], [7.91, 4.033, 11.493], [4.041, 4.509, 13.526], [0.851, 4.683, 19.115], [6.7, 4.818, 6.675], [1.29, 4.928, 7.566], [7.481, 5.475, 12.148], [8.808, 9.63, 9.104], [6.046, 5.81, 24.659], [0.796, 8.564, 22.898], [2.628, 3.412, 19.465], [0.788, 5.837, 22.707], [9.024, 2.132, 17.765], [5.867, 8.641, 17.27], [9.475, 7.708, 14.873], [4.3, 8.566, 22.887], [4.298, 0.591, 22.702], [6.046, 0.56, 24.654], [4.458, 2.404, 19.46], [2.543, 5.812, 24.653], [9.548, 9.684, 23.196], [7.794, 1.847, 24.291], [2.59, 4.664, 21.095], [7.795, 7.096, 24.289], [0.747, 0.724, 20.548], [2.417, 1.973, 20.84], [9.784, 2.064, 20.666], [4.296, 1.849, 24.285], [4.294, 3.315, 22.896], [4.08, 0.661, 20.633], [6.599, 3.045, 17.344], [9.546, 8.249, 24.723], [5.302, 4.709, 14.511], [9.524, 8.773, 19.248], [6.044, 8.252, 24.71], [4.176, 6.24, 20.652], [4.296, 7.101, 24.28], [6.048, 7.2, 20.868], [6.044, 3.002, 24.72], [8.176, 4.779, 15.5], [0.792, 3.312, 22.896], [9.543, 5.807, 24.659], [7.802, 8.561, 22.898], [9.665, 9.86, 14.053], [9.541, 4.431, 23.189], [9.542, 3.0, 24.716], [2.443, 7.189, 20.582], [9.551, 4.731, 21.076], [7.856, 6.078, 20.579], [2.542, 4.432, 23.189], [9.797, 9.74, 20.943], [2.549, 8.251, 24.71], [4.699, 6.967, 17.068], [9.549, 0.559, 24.668], [9.684, 3.493, 19.42], [7.784, 7.647, 19.158], [2.543, 3.001, 24.716], [2.549, 9.684, 23.185], [7.801, 0.586, 22.711], [4.297, 5.836, 22.703], [4.501, 7.431, 18.951], [0.794, 1.848, 24.288], [2.55, 0.56, 24.652], [6.059, 4.669, 20.96], [2.795, 3.966, 14.44], [5.764, 9.966, 20.929], [5.856, 3.882, 19.115], [6.046, 4.433, 23.19], [7.792, 3.308, 22.896], [0.793, 7.098, 24.287], [7.908, 4.618, 19.14], [0.608, 3.095, 15.873], [7.793, 5.836, 22.707], [0.917, 6.012, 20.689], [4.111, 4.92, 19.077], [2.526, 9.994, 20.995], [0.791, 0.589, 22.707], [0.758, 9.476, 15.33], [6.052, 9.684, 23.185], [6.06, 8.674, 19.428], [4.432, 10.084, 16.87], [2.012, 4.419, 16.034], [4.37, 10.194, 18.708], [1.855, 7.325, 14.322], [3.127, 5.843, 16.34], [9.432, 0.834, 15.474], [0.619, 5.712, 16.005], [7.432, 1.27, 18.042], [0.115, 3.596, 13.03], [6.103, 0.668, 16.908], [2.1, 2.059, 12.597], [0.041, 7.89, 17.449], [3.102, 0.723, 16.53], [0.396, 10.225, 18.628], [7.608, 9.382, 14.058], [7.941, 10.118, 18.613], [2.768, 3.44, 17.29], [6.919, 1.934, 19.573], [9.194, 2.858, 14.438], [9.806, 7.127, 20.352], [0.479, 7.61, 15.735], [6.578, 4.128, 15.78], [3.438, 8.584, 16.546], [5.978, 8.661, 13.942], [6.234, 7.805, 12.258], [5.047, 9.9, 14.839], [0.741, 1.021, 16.938], [1.016, 2.167, 18.744], [10.194, 1.073, 12.993], [5.822, 7.318, 15.024]]}, "run_times": ["melt and quench of 2 cells with the learned potential PET-MAD, 64 runs (174 atoms): 2,205 to 5,605 s each on 4 vCPUs (AMD EPYC, Intel Xeon).", "r²SCAN relaxation, 128 runs (174 atoms): 479 to 16,549 s each on 16 vCPUs (AMD EPYC, Intel Xeon).", "HSE06 single point, 4 runs (174 atoms): 662 to 1,140 s each on 16 vCPUs (AMD EPYC, Intel Xeon)."]}